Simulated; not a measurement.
{"formula": "Y3Cu4Au2", "space_group": "C2/m", "property": "optical response and colour of a metal", "method": {"name": "r²SCAN", "program": "dft", "known_error": "In our tests on 21 metals, its reflectance near 633 nm missed the measured one by 4 percentage points in the median, but by 19 to 28 in copper, TiN and AuAl₂, and in an earlier test by 38 in VN."}, "notes": ["The spectrum is that of independent particles, without local fields or spin–orbit coupling. The free electrons' damping isn't calculated, but taken as 0.1 eV. The transitions between bands are smeared by 0.1 eV, and their lifetimes, which would smooth peaks and dips, are left out.", "A reflectance is a flat surface's at normal incidence, and the colour is that of its mirror reflection in daylight. They and ε are means over polarisations. The film is free-standing and has that mean ε, and the sunlight is AM1.5G. The sphere is far smaller than the wavelength, and a value for a range is a mean over photon energy. The dip is the lowest clear local minimum from 390 to 750 nm, and its place is only rough.", "r²SCAN puts the filled d bands of Cu and Au too high, so any transitions from them begin too low, in a true metal by some tenths of an eV.", "The lowest plasmon is taken as the first energy at which ε₁ rises through zero with an ε₂ under 2, or under 5 if that zero is sharp. The strongest peak of energy loss can lie far higher. Over 8 eV ε₁ often grazes zero, so the plasmon can be many eV wide, and another zero could have counted. Its energy hasn't been tested against measurement."], "values": {"unscreened_plasma_energy_of_free_electrons_eV": 5.08, "least_unscreened_plasma_energy_over_polarisations_eV": 4.03, "polarisation_of_plasmon_and_onset": "in the direction in which the crystal conducts best", "lowest_plasmon_eV": 11.98, "interband_onset_eV": null, "reflectance_percent": {"450 nm": 39, "550 nm": 70, "633 nm": 75, "650 nm": 76}, "permittivity_at_633_nm": {"ε1": -13, "ε2": 9.2}, "dip_in_reflectance": {"wavelength_nm": 460, "reflectance_percent": 39}, "interband_ε2": {"0.5 eV": 81, "0.75 eV": 55, "1 eV": 41, "1.25 eV": 25, "1.5 eV": 19, "2 eV": 8.3, "3 eV": 8.9, "5 eV": 4.1}, "plasmonic_quality_−ε1/ε2_at_633_nm": 1.4, "colour_CIELAB": {"L*": 86, "a*": 0, "b*": 27, "C*": 27}, "sunlight_absorbed_by_an_opaque_piece_percent": 30, "daylight_through_a_10_nm_film_percent": 48, "width_of_hyperbolic_range_eV": 0.0, "absorption_of_a_small_sphere_in_water_um2_per_um3": {"400 to 700 nm": 29, "700 to 1350 nm": 3.6}, "mean_interband_ε2_from_800_to_2500_nm": 42}, "structure": {"cell": {"a": 10.425, "b": 4.312, "c": 8.358, "beta": 111.83}, "sites": [["Y", "2a", 0, 0, 0], ["Y", "4i", 0.3373, 0, 0.3288], ["Cu", "4i", 0.0561, 0, 0.3989], ["Cu", "4i", 0.2722, 0, 0.9508], ["Au", "4i", 0.3826, 0, 0.7214]], "relaxed_in": "r²SCAN", "starting_structure": "a calculated one from the Alexandria database"}, "ground_state": {"method": "r²SCAN", "program": "dft", "energy_above_hull_meV_per_atom": 58, "magnetic_order": "none"}, "notes_on_the_results": {"notes": ["The free electrons' plasma energy is 5.08 eV (5.6 along b, 5.4 at 24° from c and 4.0 at 46° from a). The plasmon is given for light polarised in the direction in which the crystal conducts best. That polarisation's ε₁ first rises through zero at 4.93 eV, but with an ε₂ of 3.4 that is too damped to count as a plasmon. With such a loss a zero counts only if its width is under a fifth of its energy, and this one's width is 1.36 eV. The lowest zero that is sharp, or has little loss, is the plasmon at 11.98 eV.", "Up to 8 eV, the mean ε₂ of the transitions between bands has local peaks of 8.9 at 3.0 eV and 6.7 at 6.2 eV. For light polarised in the direction in which the crystal conducts best, the ε₂ of the transitions between bands is already over 1 at 0.3 eV, the lowest energy that is looked at, so no onset is given. A clear window, in which it stays under 1 just above the plasmon, is looked for only where the plasmon lies under 5 eV.", "At 633 nm, by axis, ε is −14 + 7.5i along b, −14 + 6.7i at 23° from c and −9.3 + 13i at 45° from a. Depending on the polarisation, the reflectance runs from 64 to 81%, a contrast of 17 points.", "Between 0.5 and 5 eV, a small sphere of it in water absorbs with its most prominent peak at 4.68 eV, where its cross-section for each volume is 91 μm² per μm³ and ε is −1.8 + 3.8i for the polarisation that absorbs most. The sphere's plasmon needs ε₁ near −3.5 and a small ε₂.", "From 4.88 eV to 6.13 eV, ε₁ is negative for one polarisation and positive for another. But to count as hyperbolic it has to be larger in size than ε₂ in both, and no such range is 0.05 eV wide. Within that stretch it comes nearest at 5.24 eV, where ε is −0.54 + 5.0i at 54° from a and 1.8 + 4.0i at 32° from c."]}, "run_times": {"this_property": ["r²SCAN single point with independent-particle optics (9 atoms, 384 k-points, 192-point k-mesh for the optics, 142 bands, k·p interpolation between the k-points): 2.7 min on 4 vCPUs (AMD EPYC)."]}}